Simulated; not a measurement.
{"subject": "Diffusion of one Pt adatom on monolayer 1T-ZrS₂", "series": ["Adatoms on monolayer 1T-ZrS₂, in which the adatom changes", "Pt adatoms on free-standing monolayers, in which the monolayer changes"], "substrate": "The cell has Zr₁₆S₃₂ and one adatom, in 14.71 × 14.71 Å at 60°, and is 18.4 Å high. The sheet is free-standing, with no atom held, and its unstrained r²SCAN+rVV10 lattice constant is 3.678 Å. The clean slab was relaxed in each semilocal method, also from one random shake, which found nothing lower by over 0.02 eV.", "method": {"r²SCAN+rVV10": "Plane-wave PAW in the DFT code, with a cutoff of 570 eV (the middle of a smooth one), 2 × 2 k-points centred on Γ, Gaussian smearing of 0.01 eV extrapolated to zero, and a dipole correction. Spin is collinear, with a free moment. Each site and saddle is converged to 0.03 eV/Å on DFT's own forces, and each saddle's DFT curvature along its path is negative or nearly zero, unless a doubt says otherwise. Forces had an SCF tolerance of 1e-6 eV an atom, which is looser than the default. Each energy had the default, and the program's search for lower electronic states.", "rev-vdW-DF2": "Converged in the same way at its own lattice constant (-0.4%), with a cutoff of 420 eV. Its points began at r²SCAN+rVV10's, and it had no search of its own for other sites or paths.", "PBEsol": "Converged in the same way at its own lattice constant (-1.2%), with a cutoff of 420 eV. Its points began at r²SCAN+rVV10's, and it had no search of its own for other sites or paths.", "HSE06+D3(BJ)": "Single points on r²SCAN+rVV10's structures, at 420 eV, with the search for lower electronic states. D3 has its published weights, under which its coefficients can jump along a path, so the barriers are HSE06's without it. Only each route's highest saddle was repeated.", "search": "The learned potential PET-MAD-S v1.6.0 and then PET-OMAD-S v1.0.0, corrected to this case's 17 r²SCAN+rVV10 points, proposed the structures. From 8 unlike places it found 3 sites and traced 3 paths between sites. Exchange with the surface's atoms isn't covered. Every energy here is DFT's, but which sites a saddle joins, and the stability of each point in other directions, rest on that corrected potential.", "left_out": "The energies have no zero-point or thermal part, and no spin–orbit coupling. The cell is neutral, and the surface has no defects but those named."}, "known_errors": ["Against 87 measured barriers on flat faces, mostly of metals, r²SCAN+rVV10's median error is 26% (0.08 eV), more often too high than too low, which misses our mark of 20%. Between cases that share an adatom or a substrate and differ by over 0.1 eV, it has the right order in 169 of 186 pairs, with a mean error of 47% of the mean difference. The measurements have errors too, and those of different laboratories sometimes differ severalfold. Only 9 of them aren't on metals (Ge(001), Si(001), TiO2(110), graphene), and there the median error is 31% (0.09 eV), or 26% in PBEsol.", "Against 26 measured adsorption energies of metal atoms, nearly all on metals, r²SCAN+rVV10's median error is 26% (0.53 eV; always guessing the measured median gives 15%), and it binds too strongly in 21. That misses our mark of 10%.", "A harder search from other starts, begun on another potential, was made for 10 random cases of this sort. It changed 1 of 8 barriers by over 0.03 eV (+0.03 eV), and 1 more had a value in only one of the searches. Rearranged structures are only met by chance, and it met one over 0.1 eV below the usual search's lowest in none of those cases. In one its lowest site was 0.4 eV (15%) higher.", "In 5 random cases on sheets, a wider cell changed barriers by a mean of 0.01 eV (2% of their mean size) and at most 0.02 eV, and adsorption energies by a mean of 0.03 eV (1% of their mean size) and at most 0.08 eV. In 1 case the larger cell gave no barrier."], "meanings": "An adsorption energy is from the clean slab and the free atom, and is negative where the atom binds. A barrier for hopping is the highest saddle on the lowest route that was found from the adatom's lowest site to a copy of it, less that site's energy. A structure counts as rearranged, and not as a site, if an atom of the slab has left its place, or if the adatom lies over 2 Å below where it would touch the slab from above (by covalent radii).", "energies_eV": {"barrier for hopping, in the easiest direction": {"r²SCAN+rVV10": 0.661, "rev-vdW-DF2": 0.623, "PBEsol": 0.731, "HSE06": 0.698}, "adsorption energy": {"r²SCAN+rVV10": -4.977, "rev-vdW-DF2": -4.95, "PBEsol": -5.702, "HSE06+D3(BJ)": -4.815}}, "agreement_between_methods": ["The barrier for hopping spans 0.108 eV among these 4 methods, or 16% of their mean size.", "The adsorption energy spans 0.887 eV among these 4 methods, or 17% of their mean size.", "They agree on the sign of each energy that more than one of them gives."], "rates_per_second": {"about": "At 25, 100, 250 and 400 °C, for crossing one copy of that saddle from the site that its barrier counts from, by transition-state theory with no tunnelling or recrossing. Every method takes r²SCAN+rVV10's prefactors, which treat the adatom alone, on a held slab, as a quantum harmonic oscillator. The prefactors haven't been checked against measurements, and an error of 0.1 eV in a barrier changes a rate 49-fold at 25 °C and 5.6-fold at 400 °C.", "hopping, in the easiest direction": {"prefactor": "2.3e12, 2.3e12, 2.3e12, 2.3e12 (from vibrations of 3.3, 3.3 and 3.3 THz at the site, and 3.4 and 4.7 THz across the saddle)", "r²SCAN+rVV10": "1.6e1, 2.7e3, 9.9e5, 2.6e7", "rev-vdW-DF2": "6.8e1, 8.9e3, 2.3e6, 5.0e7", "PBEsol": "1.0e0, 3.1e2, 2.1e5, 7.8e6", "HSE06": "3.7e0, 8.7e2, 4.4e5, 1.4e7", "fastest_over_slowest": "67, 29, 11, 6.4"}}, "routes_in_r²SCAN+rVV10": {"barrier for hopping, in the easiest direction": "Routes of this height span the whole plane. On the corrected potential one of them has 3 moves, of 0.9, 2.0 and 0.9 Å, and advances by (1.9, 3.2) Å."}, "sites_and_saddles_in_r²SCAN+rVV10": {"lowest site": {"place": "the site above a chalcogen of the lower plane", "nearest_neighbours_A": "3 S at 2.32, 3 Zr at 2.85", "height_over_the_clean_slab's_outermost_atom_A": 0.53, "most_displaced_atom_of_the_slab": "S, by 0.20 Å", "adatom's_Bader_charge_e": -0.17, "adatom's_Hirshfeld_moment_muB": 0.0, "highest_filled_and_lowest_empty_level_at_the_sampled_k_points_from_the_vacuum_eV": {"r²SCAN+rVV10": [-6.33, -5.17], "HSE06+D3(BJ)": [-6.64, -4.99]}, "atoms_around_the_adatom_A": "Pt 0.00 0.00 0.00; S -1.98 -1.14 -0.42; S 0.00 2.29 -0.42; S 1.98 -1.14 -0.42; Zr 0.00 -2.13 -1.90; Zr 1.84 1.06 -1.90; Zr -1.84 1.06 -1.90; S 0.00 0.00 -3.39"}, "saddle of the hop": {"energy_over_the_lowest_site_eV": 0.661, "nearest_neighbours_A": "1 S at 2.23, 1 S at 2.49, 1 S at 2.50, 1 Zr at 2.53", "height_over_the_clean_slab's_outermost_atom_A": 0.24, "most_displaced_atom_of_the_slab": "S, by 1.03 Å, with its neighbours 1 Pt at 2.23, 2 Zr at 2.53 Å", "adatom's_Bader_charge_e": -0.23, "adatom's_Hirshfeld_moment_muB": 0.0, "highest_filled_and_lowest_empty_level_at_the_sampled_k_points_from_the_vacuum_eV": {"r²SCAN+rVV10": [-6.07, -5.18], "HSE06+D3(BJ)": [-6.37, -4.99]}, "adatom's_rough_share_of_the_motion_along_the_path": 0.74, "atoms_around_the_adatom_A": "Pt 0.00 0.00 0.00; S 1.88 1.10 0.45; S -0.67 -2.36 -0.45; S -2.38 0.61 -0.45; Zr -0.72 -0.41 -2.40; Zr 2.99 -0.34 -1.32; Zr 1.19 2.77 -1.32; S 1.40 -1.41 -3.19; S -0.52 1.93 -3.20; S 2.99 -2.58 -0.14; S -0.74 3.89 -0.14; Zr 1.21 -3.54 -1.74; Zr -2.47 2.83 -1.74"}, "other site 1": {"energy_over_the_lowest_site_eV": 0.265, "nearest_neighbours_A": "1 S at 2.25, 1 S at 2.30, 1 Zr at 2.58, 1 Zr at 2.85", "height_over_the_clean_slab's_outermost_atom_A": 0.38, "most_displaced_atom_of_the_slab": "S, by 0.87 Å", "adatom's_Bader_charge_e": -0.29, "adatom's_Hirshfeld_moment_muB": 0.0, "highest_filled_and_lowest_empty_level_at_the_sampled_k_points_from_the_vacuum_eV": {"r²SCAN+rVV10": [-6.58, -5.19]}, "atoms_around_the_adatom_A": "Pt 0.00 0.00 0.00; S 2.24 0.01 0.19; S -2.26 -0.30 -0.31; Zr -0.36 -1.38 -2.15; Zr 1.62 1.82 -1.48; S -0.25 3.13 -0.25; Zr -1.98 1.85 -1.64; S -0.18 0.93 -3.22; S -0.30 -3.37 -0.51; Zr 3.53 -1.26 -1.67"}}, "clean_surface": {"band_edges_on_a_Γ_centred_3x3_mesh_from_the_vacuum_eV": {"r²SCAN+rVV10": [-6.8, -5.26], "HSE06+D3(BJ)": [-7.11, -5.08]}, "the_same_at_the_k_points_of_the_adatom's_runs,_which_can_miss_the_edges": {"r²SCAN+rVV10": [-6.8, -5.27], "HSE06+D3(BJ)": [-7.11, -5.08]}}, "free_atom": {"moment_muB": {"r²SCAN+rVV10": 2.0, "rev-vdW-DF2": 2.0, "PBEsol": 2.0, "HSE06+D3(BJ)": 2.0}, "has_fractional_occupations_in": ["rev-vdW-DF2", "PBEsol"]}, "run_times": ["r²SCAN+rVV10 scan of a sheet's lattice constant in the DFT code (3 atoms): 15 s on 8 vCPUs (AMD EPYC).", "r²SCAN+rVV10 relaxation of a clean slab (48 atoms): 91 s on 16 vCPUs (AMD EPYC).", "search for sites and paths on the learned potential PET-MAD-S v1.6.0 (49 atoms): 207 s on 8 vCPUs (AMD EPYC).", "r²SCAN+rVV10 single points that steer the search in the DFT code, 4 runs (49 atoms): 12 to 17 s each on one H100.", "search for sites and paths on the learned potential PET-OMAD-S v1.0.0, corrected to the DFT points so far, 2 runs (49 atoms): 78 to 101 s each on 8 vCPUs (AMD EPYC, Intel Xeon).", "r²SCAN+rVV10 points that settle a minimum, and its search for lower states, in the DFT code, 2 runs (49 atoms): 41 to 42 s each on one H100.", "r²SCAN+rVV10 points that settle a saddle, and its search for lower states, in the DFT code (49 atoms): 42 s on one H100.", "r²SCAN+rVV10 single point of a clean slab, with the search for lower states, in the DFT code (48 atoms): 13 s on one H100.", "r²SCAN+rVV10 states of a free atom in the DFT code (1 atoms): 323 s on 8 vCPUs (AMD EPYC).", "r²SCAN+rVV10 single point of a clean slab, for its band edges, in the DFT code (48 atoms): 8 s on one H200.", "r²SCAN+rVV10 single points for the adatom's vibrations in the DFT code, 2 runs (49 atoms): 17 to 19 s each on one H100.", "rev-vdW-DF2 scan of a sheet's lattice constant in the DFT code (3 atoms): 20 s on 8 vCPUs (AMD EPYC).", "rev-vdW-DF2 relaxation of a clean slab, 2 runs (48 atoms): 13 to 60 s each on 16 vCPUs (AMD EPYC).", "rev-vdW-DF2 single point of a clean slab, with the search for lower states, in the DFT code (48 atoms): 45 s on 16 vCPUs (AMD EPYC).", "rev-vdW-DF2 states of a free atom in the DFT code (1 atoms): 41 s on 8 vCPUs (AMD EPYC).", "rev-vdW-DF2 points that settle a minimum, and its search for lower states, in the DFT code, 2 runs (49 atoms): 21 to 23 s each on one H100.", "rev-vdW-DF2 points that settle a saddle, and its search for lower states, in the DFT code (49 atoms): 29 s on one H100.", "PBEsol scan of a sheet's lattice constant in the DFT code (3 atoms): 11 s on 8 vCPUs (AMD EPYC).", "PBEsol relaxation of a clean slab, 2 runs (48 atoms): 12 to 39 s each on 16 vCPUs (AMD EPYC).", "PBEsol single point of a clean slab, with the search for lower states, in the DFT code (48 atoms): 30 s on 16 vCPUs (AMD EPYC).", "PBEsol states of a free atom in the DFT code (1 atoms): 16 s on 8 vCPUs (AMD EPYC).", "PBEsol points that settle a minimum, and its search for lower states, in the DFT code, 2 runs (49 atoms): 22 to 34 s each on one H100.", "PBEsol points that settle a saddle, and its search for lower states, in the DFT code (49 atoms): 42 s on one H100.", "HSE06+D3(BJ) single point of a clean slab, with the search for lower states, in the DFT code (48 atoms): 27 s on one H200.", "HSE06+D3(BJ) states of a free atom in the DFT code (1 atoms): 63 s on 8 vCPUs (AMD EPYC).", "HSE06+D3(BJ) single point of a clean slab, for its band edges, in the DFT code (48 atoms): 14 s on one H200.", "HSE06+D3(BJ) single points, with the search for lower states, in the DFT code (49 atoms): 46 s on one H100."]}